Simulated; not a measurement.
{"formula": "Cu3Ge", "space_group": "Pmmn", "property": "phonon spectrum", "method": {"name": "harmonic phonons by finite displacements in r²SCAN", "program": "The DFT code for the forces and phonopy 4.13 for the interpolation, with our own scripts for the force constants and sums", "known_error": "In our tests on crystals that r²SCAN makes metals without moments, the entropy at 298 K was typically 2% from the measured one and at worst 13% too low (13 crystals), the highest optical frequency at Γ, without any longitudinal shift, typically 4% and at worst 14% (14), and the zone's boundary wasn't tested."}, "notes": ["The force constants are from frozen waves at 8 distinct wavevectors, on a superlattice that is at least 8 Å across.", "The electrons are smeared by 0.15 eV, which weakens any anomaly that comes from the Fermi surface.", "On a superlattice under 10 Å across the displacements may be off by 5% or more, since it has few of the long waves on which they rest.", "The sums over the modes are given whether or not the crystal survives to each temperature, and leave out anharmonicity, thermal expansion and the electrons' part.", "The k-points can move a metal's low modes far: in our tests a denser mesh raised one by half in one metal, and made a large imaginary one real in another.", "An instability that the Fermi surface causes between the calculated wavevectors could be missed, as could a weak one to a uniform strain.", "The Debye temperature is that of a Debye spectrum with the same mean frequency, and can lie far from the usual one, which rests on the sound waves.", "The dispersion's lines are in the reciprocal axes of the conventional cell, and run from Γ up to the wave that doubles the primitive cell. A point with * is interpolated, which is least sure for the lowest branches, and can make a real mode imaginary. On a superlattice under 10 Å across, a low mode with * can be off by half or more, as one was in our test of HfVGe.", "Wavevectors q are in the reciprocal axes of the conventional cell."], "values": {"has_imaginary_modes": false, "highest_frequency_cm-1": 243, "optical_frequencies_at_gamma_cm-1": [103, 110, 112, 118, 118, 121, 124, 132, 140, 146, 150, 168, 174, 182, 183, 185, 186, 197, 200, 213, 243], "frequencies_at_zone_boundary_cm-1": {"q = (0, 1/2, 0)": [65, 65, 68, 68, 113, 113, 131, 131, 137, 137, 138, 138, 150, 150, 160, 160, 162, 162, 180, 180, 196, 196, 225, 225], "q = (0, 0, 1/2)": [66, 68, 74, 87, 101, 113, 116, 118, 127, 138, 141, 142, 144, 152, 162, 166, 173, 183, 185, 192, 210, 214, 216, 221], "q = (0, 1/2, 1/2)": [83, 83, 88, 88, 92, 92, 108, 108, 131, 131, 139, 139, 164, 164, 179, 179, 185, 185, 191, 191, 197, 197, 209, 209], "q = (1/2, 0, 0)": [85, 85, 86, 86, 103, 103, 110, 110, 124, 124, 140, 140, 148, 148, 151, 151, 176, 176, 206, 206, 212, 212, 225, 225], "q = (1/2, 0, 1/2)": [90, 90, 104, 104, 104, 104, 117, 117, 120, 120, 125, 125, 130, 130, 143, 143, 193, 193, 200, 200, 220, 220, 225, 225], "q = (1/2, 1/2, 0)": [90, 90, 95, 95, 99, 99, 111, 111, 112, 112, 130, 130, 164, 164, 164, 164, 182, 182, 202, 202, 208, 208, 214, 214], "q = (1/2, 1/2, 1/2)": [92, 92, 105, 105, 108, 108, 115, 115, 128, 128, 129, 129, 131, 131, 139, 139, 197, 197, 204, 204, 208, 208, 215, 215]}, "dispersion_cm-1": {"(ζ, 0, 0)": {"ζ = 0": [0, 0, 0, 103, 110, 112, 118, 118, 121, 124, 132, 140, 146, 150, 168, 174, 182, 183, 185, 186, 197, 200, 213, 243], "ζ = 1/8*": [25, 25, 50, 102, 107, 112, 112, 116, 121, 125, 131, 143, 147, 154, 158, 167, 175, 185, 189, 197, 198, 203, 217, 239], "ζ = 1/4*": [48, 48, 96, 97, 103, 105, 110, 116, 119, 124, 131, 137, 147, 151, 154, 159, 165, 191, 199, 200, 208, 210, 223, 226], "ζ = 3/8*": [69, 69, 96, 98, 100, 104, 112, 118, 119, 133, 134, 137, 142, 144, 155, 155, 156, 196, 205, 206, 208, 213, 219, 227], "ζ = 1/2": [85, 85, 86, 86, 103, 103, 110, 110, 124, 124, 140, 140, 148, 148, 151, 151, 176, 176, 206, 206, 212, 212, 225, 225]}, "(0, ζ, 0)": {"ζ = 0": [0, 0, 0, 103, 110, 112, 118, 118, 121, 124, 132, 140, 146, 150, 168, 174, 182, 183, 185, 186, 197, 200, 213, 243], "ζ = 1/8*": [18, 19, 38, 103, 104, 105, 119, 121, 123, 130, 135, 136, 147, 155, 164, 171, 179, 180, 181, 194, 195, 199, 212, 241], "ζ = 1/4*": [34, 37, 73, 91, 93, 111, 120, 121, 127, 134, 138, 142, 150, 154, 162, 164, 174, 177, 178, 187, 196, 206, 208, 238], "ζ = 3/8*": [50, 54, 78, 82, 100, 117, 121, 126, 131, 136, 140, 145, 151, 154, 156, 160, 168, 169, 176, 184, 192, 202, 216, 233], "ζ = 1/2": [65, 65, 68, 68, 113, 113, 131, 131, 137, 137, 138, 138, 150, 150, 160, 160, 162, 162, 180, 180, 196, 196, 225, 225]}, "(0, 0, ζ)": {"ζ = 0": [0, 0, 0, 103, 110, 112, 118, 118, 121, 124, 132, 140, 146, 150, 168, 174, 182, 183, 185, 186, 197, 200, 213, 243], "ζ = 1/8*": [20, 21, 42, 100, 106, 113, 115, 119, 122, 123, 130, 142, 145, 152, 170, 173, 180, 184, 185, 188, 200, 201, 211, 241], "ζ = 1/4*": [39, 41, 82, 92, 102, 107, 115, 116, 123, 128, 130, 139, 151, 151, 170, 173, 180, 184, 184, 196, 198, 207, 207, 236], "ζ = 3/8*": [56, 57, 83, 95, 101, 113, 117, 117, 119, 127, 138, 142, 146, 152, 163, 173, 179, 184, 184, 192, 207, 209, 212, 229], "ζ = 1/2": [66, 68, 74, 87, 101, 113, 116, 118, 127, 138, 141, 142, 144, 152, 162, 166, 173, 183, 185, 192, 210, 214, 216, 221]}}, "density_of_states": {"bin_width_cm-1": 20, "percent_of_modes": [0, 1, 2, 4, 10, 16, 17, 13, 9, 10, 16, 3, 0]}, "mean_frequency_cm-1": 146, "mean_frequency_by_element_cm-1": {"Cu": 143, "Ge": 155}, "debye_temperature_of_the_mean_frequency_K": 280, "widest_gap_cm-1": 0, "zero_point_energy_meV_per_atom": 27.2, "vibrational_free_energy_meV_per_atom": {"50 K": 27, "100 K": 23, "200 K": 2, "298 K": -30, "600 K": -171, "1000 K": -418}, "vibrational_entropy_J_per_K_mol_atoms": {"50 K": 3.4, "100 K": 12.2, "200 K": 26.4, "298 K": 35.7, "600 K": 52.7, "1000 K": 65.4}, "isochoric_heat_capacity_J_per_K_mol_atoms": {"50 K": 8.0, "100 K": 17.4, "200 K": 22.6, "298 K": 23.8, "600 K": 24.7, "1000 K": 24.8}, "isochoric_specific_heat_at_298_K_J_per_g_K": 0.362, "mean_on_site_force_constant_N_per_m": {"Cu": 85, "Ge": 111}, "rms_displacement_along_one_axis_at_298_K_Å": {"Cu": 0.094, "Ge": 0.082}, "rms_displacement_along_one_axis_at_0_K_Å": {"Cu": 0.046, "Ge": 0.041}, "rms_displacement_by_axis_at_298_K_Å": {"Cu": {"a": 0.091, "b": 0.097, "c": 0.095}, "Ge": {"a": 0.077, "b": 0.082, "c": 0.087}}}, "structure": {"origin_choice": 2, "cell": {"a": 4.166, "b": 5.251, "c": 4.522}, "sites": [["Cu", "2a", 0.25, 0.25, 0.1644], ["Cu", "4e", 0.25, 0.0013, 0.6639], ["Ge", "2b", 0.25, 0.75, 0.1757]], "relaxed_in": "r²SCAN", "starting_structure": "a calculated one from the Materials Project"}, "ground_state": {"method": "r²SCAN", "program": "dft", "energy_above_hull_meV_per_atom": 15, "magnetic_order": "none"}, "notes_on_the_results": {"notes": ["The zone's boundary is listed only where a wave doubles the cell. The softest mode there has 79% of its kinetic energy on Cu and 21% on Ge, and moves the atoms mostly along c. Cu moves furthest.", "The spectrum has no gap wider than 6 cm⁻¹."]}, "run_times": {"this_property": ["r²SCAN single point (8 atoms, 864 k-points): 22 s on 4 vCPUs (AMD EPYC).", "r²SCAN single point, 34 runs: from 27 s (8 atoms, 864 k-points) to 2.5 min (16 atoms, 432 k-points) on 16 vCPUs, summing to 41 min.", "phonopy, phonon spectrum and thermal properties from given force constants (8 atoms): 2 s on 4 vCPUs (AMD EPYC).", "phonopy, phonon density of states from given force constants (8 atoms): 1 s on 4 vCPUs (AMD EPYC).", "phonopy, phonon dispersion from given force constants (8 atoms): 1 s on 4 vCPUs (AMD EPYC).", "Together these used 11 vCPU-hours."]}}